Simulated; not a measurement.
{"formula": "GdCu2Si2", "space_group": "I4/mmm", "property": "relaxed structure and formation energy", "method": {"name": "r²SCAN", "program": "dft", "known_error": "On alloys and other crystals with few anions or none in our tests, it missed measured formation enthalpies by 0.05 eV per atom and volumes by 1.5% on average. Its competing phases and elements may have used one too. Put on one zero, their energies agreed within 0.13 meV per atom in nine of ten, but about one magnetic run in fifty ended in another state."}, "notes": ["A learned potential took the relaxation's first steps, and DFT finished it. No distortion of lower symmetry was looked for, except any that an order of spins or orbitals brings, so the crystal may be unstable against one.", "The hull is built from a list of measured and predicted phases of these elements, in the same method. Most of those were relaxed by a learned potential and then loosely by DFT, which in a few left the potential's cell as it was.", "In our tests the cohesive energies of 22 transition metals missed by 0.4 eV per atom on average, and a compound carries its elements' errors in proportion.", "The states at the Fermi level are averaged over about 0.1 eV.", "The formation energy is relative to ferromagnetic hcp Gd, fcc Cu and diamond Si.", "r²SCAN can choose the wrong magnetic order in a metal."], "values": {"formation_energy_eV_per_atom": -0.614, "energy_above_hull_meV_per_atom": 0, "cohesive_energy_eV_per_atom": 4.84, "band_gap_eV": 0.0, "states_at_fermi_level_per_eV_per_atom": 0.24, "unenhanced_sommerfeld_coefficient_mJ_per_K2_per_mol_of_atoms": 0.55, "density_g_per_cm3": 7.17, "volume_Å3_per_atom": 15.77, "magnetic_order": "antiferromagnetic", "kind_of_order_is_decided_in_this_method": true, "net_moment_μB_per_formula_unit": 0.0, "dimensions_of_bonding": 3, "is_polar": false, "nearest_neighbours_Å": {"Si–Si": 2.36, "Cu–Si": 2.38, "Gd–Si": 3.06}, "neighbours": {"Gd": "8 Si at 3.06 Å and 8 Cu at 3.18 Å", "Cu": "4 Si at 2.38 Å, 4 Cu at 2.82 Å and 4 Gd at 3.18 Å", "Si": "1 Si at 2.36 Å, 4 Cu at 2.38 Å and 4 Gd at 3.06 Å"}, "shortest_distances_of_other_pairs_Å": {"Gd–Gd": 3.99}, "lowest_mixture_of_other_formulas": [{"formula": "GdCuSi2", "space_group": "Cmcm", "share_of_atoms": 0.533, "formation_energy_eV_per_atom": -0.62, "structure_is_from": "Alexandria"}, {"formula": "Gd3Cu4Si4", "space_group": "Immm", "share_of_atoms": 0.244, "formation_energy_eV_per_atom": -0.653, "structure_is_by_analogy": true}, {"formula": "Cu4Si", "space_group": "P2_13", "share_of_atoms": 0.222, "formation_energy_eV_per_atom": -0.081, "structure_is_from": "our own calculations"}], "energy_above_that_mixture_meV_per_atom": -106}, "measured": ["The measured magnetic order of its Gd atoms is antiferromagnetic, collinear, with k = (1/2, 0, 1/2), at low temperature (quoted by Johnston, arXiv:2005.09636, 2020).", "The measured ordered moment of its Gd atoms is 7.2 ± 0.4 μB, at 2 K (quoted by Johnston, arXiv:2005.09636, 2020).", "The measured Néel temperature of its Gd atoms is 12.1 K, from the magnetic susceptibility, on a single crystal (quoted by Johnston, arXiv:2005.09636, 2020).", "The measured direction of the moments of its Gd atoms is along b, in the domain with k = (1/2, 0, 1/2) (quoted by Johnston, arXiv:2005.09636, 2020).", "The measured Weiss temperature is −16 K, from a Curie–Weiss fit, on a polycrystal (Barandiaran et al., Journal of Magnetism and Magnetic Materials, 1988).", "The measured effective moment of the f ion is 8.01 μB, fitted above 60 K, from a Curie–Weiss fit, on a polycrystal (Barandiaran et al., Journal of Magnetism and Magnetic Materials, 1988).", "A real order can be non-collinear, or repeat over a longer distance than any of the few arrangements that are calculated.", "An ordered moment that is measured by neutrons includes the orbital part, and in an antiferromagnet is lowered by zero-point fluctuations of the spins, while a calculated one is the spin within a sphere.", "Measured: volume 15.37 Å³/atom (diffraction)."], "structure": {"cell": {"a": 3.991, "c": 9.901}, "sites": [["Gd", "2a", 0, 0, 0], ["Cu", "4d", 0, 0.5, 0.25], ["Si", "4e", 0, 0, 0.3807]], "relaxed_in": "r²SCAN", "before_relaxation": {"source": "a calculated one from the Materials Project", "space_group": "I4/mmm", "cell": {"a": 3.987, "c": 9.916}, "sites": [["Gd", "2a", 0, 0, 0], ["Cu", "4d", 0, 0.5, 0.25], ["Si", "4e", 0, 0, 0.381]]}}, "notes_on_the_results": {"notes": ["Learned potentials relaxed some other structures of this formula and put them higher, and DFT didn't calculate them. The nearest is in space group P4/nmm, and is estimated to lie about 70 meV per atom higher.", "The relaxed crystal is itself among the listed phases, one from the Materials Project, and the Materials Project or the COD lists a sample in its space group."]}, "run_times": {"relaxation_and_ground_state": ["The learned potential PET-OMat, first guess at the structure, which DFT may not use (5 atoms): 8 s on 4 vCPUs (AMD EPYC).", "r²SCAN single point, 6 runs (spin-polarised): from 7 s (5 atoms, 128 k-points) to 17 s (10 atoms, 288 k-points, light settings) on 4 vCPUs (AMD EPYC), summing to 77 s.", "r²SCAN single point, 2 runs (10 atoms, spin-polarised): 10 s (288 k-points, light settings) and 16 s (588 k-points) on 16 vCPUs (AMD EPYC).", "r²SCAN relaxation (5 atoms, 512 k-points, spin-polarised, 5 steps): 16 s on 4 vCPUs (AMD EPYC).", "r²SCAN relaxation, 2 runs (spin-polarised, 4 steps): 16 s (5 atoms, 1,125 k-points) and 37 s (10 atoms, 588 k-points) on 16 vCPUs.", "r²SCAN single point with band energies (10 atoms, 588 k-points, bands at 424 k-points, spin-polarised): 45 s on 16 vCPUs (AMD EPYC).", "Together these used 40 vCPU-minutes."]}}